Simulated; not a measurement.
{"formula": "Ta2Pt3Se8", "space_group": "Pbam", "property": "point defect", "of": {"defect": "Se vacancy", "site": ["Se", "4h", 0.0667, 0.3747, 0.5]}, "method": {"name": "DD-RSH-CAM supercell at one k-point, with the atoms held where r²SCAN left them after a search in PBEsol, and corrected for its size", "program": "VASP 6.6.1, with our DFT code for the band gap and the permittivities, and pydefect 0.10.1 for the correction", "known_error": "Seven anion vacancies' levels were 0.2 eV from measured ones on average."}, "values": {"host_band_gap_eV": 1.19, "stable_charges": [0], "transition_levels": []}, "structure": {"cell": {"a": 11.07, "b": 15.297, "c": 3.587}, "sites": [["Pt", "2a", 0, 0, 0], ["Pt", "4g", 0.1441, 0.2778, 0], ["Ta", "4h", 0.2006, 0.8749, 0.5], ["Se", "4g", 0.0308, 0.8418, 0], ["Se", "4g", 0.2216, 0.9996, 0], ["Se", "4h", 0.0667, 0.3747, 0.5], ["Se", "4h", 0.2347, 0.7085, 0.5]], "relaxed_in": "r²SCAN", "starting_structure": "a calculated one from the Materials Project"}, "ground_state": {"method": "r²SCAN", "program": "our DFT code", "energy_above_hull_meV_per_atom": 0, "magnetic_order": "none"}, "notes_on_the_results": {"notes": ["Charges from +2 to −2 were calculated, in a supercell of 78 atoms whose images lie 10.8 Å apart. There, at one mean-value k-point, away from Γ, VASP relaxed eleven defect structures with PBEsol, and then, with r²SCAN, the best at each charge that the defect held. A relaxation stops, often at its first step in the second functional, once it is predicted to gain under 4 meV more in the first or 8 meV in the second, and that gain is counted. One that runs out of steps may have up to 50 meV left. The size correction (after Kumagai and Oba) uses a static permittivity of 11.7 to 18.6 by axis. Of three sites it is on the one that is lowest at a charge of +2, by 0.18 and 0.89 eV in PBEsol. Its other charges were started only there, and on another site its levels may differ. Of the four sites that Se has, only three were calculated.", "VASP then ran DD-RSH-CAM on two of the defect's structures and on the perfect cell, with the atoms held. Those are the states that were stable in r²SCAN or might become so, and the hybrid hasn't tested any other charge. The valence-band top is the perfect cell's highest level, moved by r²SCAN's step from its k-point to the true top, and the gap of 1.2 eV is DD-RSH-CAM's by our DFT code. These values leave out spin–orbit coupling, which narrows the ground state's gap by 0.05 eV. DD-RSH-CAM's share of exact exchange falls from 100% at short range to 9% at long range, which is the inverse of the crystal's electronic permittivity, and is half way between at 0.4 Å. Where a band edge is made of d levels whose shell isn't full, DD-RSH-CAM's gap can be far too wide: by 1 to 3 eV in the monoxides from MnO to NiO (Liu et al., 2020, J. Phys.: Condens. Matter 32, 015502). In our tests it is 0.7 eV too wide in TiO₂, whose shell is empty, and in LiCoO₂, whose cobalt has no moment, it is 6.5 eV where HSE06 gives 4.2.", "The defect is neutral at every Fermi level, with no level found in the gap. No positive state was found to be stable in the gap. No negative state was found to be stable in the gap (though the crossing (0/−1) lies only 0.29 eV inside the conduction band).", "Counting from the valence-band top, the study from r²SCAN's energies, in HSE06's gap of 1.2 eV, has no level in the gap.", "At a charge of 0, its 2 nearest Pt (at first 2.48 Å away) move about 0.05 Å inwards, and its nearest Ta (at first 2.58 Å away) moves about 0.1 Å outwards.", "The remaining notes are on the crystal's structure and ground state.", "At its size, the gap in r²SCAN is typically 20 to 40% too narrow, by our tests, and can be under half the real one."]}, "run_times": {"this_property": ["Our DFT code, r²SCAN DFPT permittivity and Born charges with their ground state (26 atoms, 40 k-points, further k-points of its own for the field's response): 10 s on one H100 GPU.", "Our DFT code, RPA@r²SCAN dielectric matrix at one q-point with its ground state (26 atoms, 3 k-points, 2,534 empty bands, 100 eV screening cutoff): 3.3 min on 16 vCPUs (AMD EPYC).", "Our DFT code, DD-RSH-CAM single point, 2 runs (26 atoms, 24 k-points): 3.5 to 5.7 min each on 32 vCPUs (AMD EPYC).", "Our DFT code, DD-RSH-CAM's screened stand-in single point with band energies (26 atoms, 24 k-points, bands at 2 k-points): 6.4 min on 32 vCPUs (AMD EPYC).", "Our DFT code, r²SCAN single point (26 atoms, 20 k-points): 24 s on 4 vCPUs (AMD EPYC).", "Our DFT code, HSE06 single point with band energies (26 atoms, 24 k-points, bands at 2 k-points): 5.2 min on 32 vCPUs (AMD EPYC).", "Our DFT code, HSE06 single point (26 atoms, 24 k-points): 4.2 min on 32 vCPUs (AMD EPYC).", "Our DFT code, r²SCAN single point with band energies (26 atoms, 32 k-points, bands at 4 k-points): 42 s on 4 vCPUs (AMD EPYC).", "Our DFT code, r²SCAN DFPT Γ-point phonons, permittivity and Born charges with their ground state (26 atoms, 40 k-points, further k-points of its own for the field's response): 15 s on one H100 GPU.", "pydefect, finite-size charge corrections, 12 runs: 2 to 4 s each on 4 vCPUs, summing to 30 s.", "Its runs, timed or not, include those on the perfect crystal, and the semilocal search for the defect's structures."]}}